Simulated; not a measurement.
{"formula": "Y2AlCrO6", "space_group": "P2_1/c", "property": "band gap", "method": {"name": "HSE06, without phonons or spin–orbit coupling", "program": "dft", "known_error": "In our tests on 44 magnetic insulators of 3d metals, HSE06 missed the measured gap, mostly an edge of absorption, by 0.7 eV on average, and was usually too wide."}, "notes": ["Whether the gap is direct is judged in the zone of the magnetic cell, which is twice as large as the crystal's primitive cell and folds its bands.", "Excitations within a partly filled d shell can absorb light far below this gap.", "The remaining notes are on the crystal's structure and ground state.", "r²SCAN+U can choose the wrong magnetic order, or give one to a crystal that really has none."], "caution": "The crystal's structure or ground state is in some doubt; see the notes after the results.", "structure": {"cell": {"a": 5.217, "b": 5.436, "c": 9.102, "beta": 124.91}, "sites": [["Y", "4e", 0.265, 0.0611, 0.75], ["Al", "2a", 0, 0, 0], ["Cr", "2d", 0.5, 0, 0.5], ["O", "4e", 0.1481, 0.0293, 0.2442], ["O", "4e", 0.2447, 0.7068, 0.051], ["O", "4e", 0.3443, 0.1963, 0.049]], "relaxed_in": "r²SCAN+U (U = 1 eV on Cr)", "starting_structure": "a calculated one from the Open Quantum Materials Database"}, "values": {"band_gap_eV": 5.11, "gap_type": "indirect", "least_direct_gap_eV": 5.17, "sizes_of_the_largest_moments_within_atomic_spheres_μB": {"Cr": 2.43}}, "ground_state": {"method": "r²SCAN+U", "program": "dft", "energy_above_hull_meV_per_atom": 3, "band_gap_eV": 3.65, "magnetic_order": "antiferromagnetic", "kind_of_order_is_decided_in_this_method": false}, "notes_on_the_results": {"notes": ["The remaining notes are on the crystal's structure and ground state.", "The magnetic order is undecided, since the lowest states are too close to rank with confidence.", "The gap depends on the order: in r²SCAN+U and on the same k-points, another state, with a net moment of 3.0 μB per formula unit, has a gap that is 0.23 eV narrower."]}, "run_times": {"this_property": ["HSE06 single point with band energies (40 atoms, 12 k-points, bands at 4 k-points, spin-polarised): 1.8 min on 16 vCPUs (AMD EPYC)."]}}